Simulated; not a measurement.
{"material": "Li on InGaAs₂(001)", "family": "semiconductors under one contact", "design": {"semiconductor": "InGaAs2", "face": "(001)", "contact": "Li"}, "name": "Li on InGaAs₂(001)", "semiconductor": "InGaAs2", "semiconductor_face": "(001)", "contact": "Li", "contact_structure": "bcc", "contact_space_group": "Im-3m", "spin": "none, so any magnetic order is left out", "terminating_element": null, "segregated_element": null, "method": "Periodic cells of alternating semiconductor and contact, each with two interfaces and its own orientation of the contact, which takes the strain. The learned potential PET-MAD chose each cell's endings and arrangement. Our DFT code then relaxed all but the semiconductor's middle in r²SCAN (PAW, 480 eV). A barrier joins r²SCAN's Fermi level to the bulk's HSE06 band edges through the electrostatic potential in that middle, with spin–orbit coupling in the valence edge. It and the interface energy are means of the cell's two interfaces. The interface energy is against the bulk semiconductor and the strained contact, whose strain energy is the learned potential's, at the chemical potentials given, which are in the middle of any range that is left free, and against the pure element for any added atoms. That with no reservoir has each cell at the potentials that favour it least, of those that the two crystals allow with the difference between the two mixed elements held as given. A relaxation has settled once its forces are under 0.12 eV/Å and the next step promises under 0.03 eV, or once they are under 0.35 eV/Å and two steps have gained under 0.03 eV.", "check_against_measurements": {"summary": "The calculated electron barriers were compared with 84 published values, for cleanly laid metals and a few silicides on 16 semiconductors, and their difference between two semiconductors under one contact was 0.42 eV off (root mean square), or 0.38 eV without two partly finished cases. Diamond, SiC, GaN and ZnO were then set aside, as their barriers had been 0.6 to 1.2 eV off in separate checks of changing the contact, and on the other eleven it was 0.30 eV off, against 0.58 eV for predicting none, with barriers that were 0.16 eV too low on average, and nearly 0.4 eV on ZnS, ZnTe and CdTe. The difference between two contacts on one III–V crystal was worse than predicting none, and so was that between two nitrides or other such compounds on Si or Ge. On Ge, counting a later comparison, six of the seven contacts that were calculated under 0.35 eV measure 0.49 to 0.60. The ordered alloys, InAs, GaSb, AlSb, AlP, BP, BAs, BeTe, CdSe, the polar faces of CdS, compound contacts on any of these but Si and Ge, hole barriers, interface energies and the effect of changing the face are unchecked.", "properties": {"electron barrier": {"bar": "missed, with an error in a change of 0.42 eV, against a bar of 0.40 and 1.50 for predicting no change, once two partly finished cases are counted", "least_change_taken_as_resolved": "0.45 eV"}}, "failed": {"a barrier's change between two contacts on one III–V crystal": "an error in a change of 0.22 eV, against a bar of 0.40 and 0.17 for predicting no change", "a barrier's change between two nitrides or other such compounds on Si or Ge": "an error in a change of 0.36 eV, against a bar of 0.40 and 0.26 for predicting no change"}}, "notes": ["arsenic's chemical potential is against its layers as r²SCAN relaxed them, which lie much further apart than in grey arsenic", "every interface is clean and at 0 K; the search lets the outer 3 to 4 Å of each crystal mix, which for a reactive metal can take up most or all of the contact, as that may be only 11 Å thick", "the search is short and can miss the lowest arrangement, and the barriers have no image lowering or band bending", "the k-mesh is shifted to leave out the zone's centre, so states at a band's very edge aren't sampled; a negative barrier means that the Fermi level lies in the band, and its size is rough", "VASP supplied the band edges' small steps from the k-mesh to the true extrema, and the spin–orbit shift", "the two mixed elements' chemical potentials differ as the energies of formation of InAs and GaAs do, or as nearly as the contact allows", "InGaAs₂ is an ordered crystal, which stands for the alloy with equal parts"], "caution": "Some of these results are doubtful; see the notes after them.", "electron_barrier_eV": -0.47, "hole_barrier_eV": 0.98, "hse06_band_gap_eV": 0.52, "interface_energy_J_per_m2": -2.57, "interface_energy_with_no_reservoir_J_per_m2": -2.31, "values_are": "means over the cells", "cells_without_a_result": 0, "barrier_standard_error_eV": 0.1, "barrier_standard_error_is": "from the difference between a cell's two interfaces", "chemical_potentials_against_the_elements_eV": {"In": -0.36, "Ga": -0.49, "As": -0.36, "Li": 0.0}, "cells": [{"contact_face": "(110)", "contact_strains_percent": [3.5, -2.4], "area_angstrom2": 51.8, "formula": "As29Ga12In11Li34", "electron_barrier_eV": -0.38, "hole_barrier_eV": 0.9, "interface_energy_J_per_m2": -2.77, "rough_electron_barriers_at_the_semiconductors_upper_and_lower_faces_from_the_field_in_its_middle_eV": [-0.7, -0.07], "depth_of_the_deepest_atom_whose_bonding_differs_from_the_bulks_angstrom": 4.6, "k_mesh": [6, 4, 1], "largest_force_eV_per_angstrom": 0.049, "relaxation_settled": true, "thickest_mixed_layer_angstrom": 5.6, "contact_atoms": 34, "contact_atoms_over_3.6_angstrom_from_the_semiconductors": 2, "structure_from_the_learned_potential": {"lattice_angstrom": [[4.154, 4.154, 0.0], [-8.308, 4.154, 0.0], [0.072, 0.075, 35.019]], "species": ["In", "Li", "Li", "Li", "Li", "Li", "As", "As", "As", "Li", "Li", "Li", "Li", "In", "Li", "Li", "As", "As", "As", "Ga", "Ga", "Ga", "As", "As", "As", "In", "In", "In", "As", "As", "As", "Ga", "Ga", "Ga", "As", "As", "As", "In", "In", "In", "As", "As", "As", "Ga", "Ga", "Ga", "As", "As", "As", "In", "In", "In", "As", "As", "As", "Li", "Li", "Ga", "Li", "Li", "Li", "Li", "Li", "As", "As", "As", "Ga", "Li", "Li", "Li", "Li", "Ga", "As", "As", "Li", "Li", "Li", "Li", "Li", "Li", "Li", "Li", "Li", "Li", "Li", "Li"], "cartesian_positions_angstrom": [[-4.185, 4.106, -13.64], [-6.144, 6.214, -13.387], [-4.148, 8.355, -13.382], [-2.107, 6.238, -13.258], [-2.098, 2.062, -13.278], [0.023, 4.305, -13.207], [-2.049, 4.127, -11.914], [2.114, 4.116, -11.906], [-6.307, 4.164, -11.874], [-4.333, 6.708, -11.25], [0.595, 2.084, -11.214], [-4.163, 4.05, -10.521], [-1.982, 6.063, -10.261], [-2.15, 2.047, -10.18], [2.118, 3.338, -9.278], [-6.306, 4.585, -9.088], [-4.1, 6.211, -8.768], [0.031, 2.041, -8.696], [-0.13, 6.279, -8.684], [-4.069, 4.195, -7.298], [-0.028, -0.069, -7.251], [-0.044, 4.158, -7.318], [-6.209, 4.158, -5.937], [2.044, 4.145, -5.93], [-2.056, 4.159, -5.901], [-2.077, 6.231, -4.323], [2.077, 2.077, -4.323], [-2.077, 2.077, -4.323], [0.0, 6.231, -2.726], [-4.154, 6.231, -2.726], [0.0, 2.077, -2.726], [-4.154, 4.154, -1.363], [0.0, 0.0, -1.363], [0.0, 4.154, -1.363], [-6.231, 4.154, 0.0], [2.077, 4.154, 0.0], [-2.077, 4.154, 0.0], [-2.077, 6.231, 1.597], [2.077, 2.077, 1.597], [-2.077, 2.077, 1.597], [0.0, 6.231, 3.195], [-4.154, 6.231, 3.195], [0.0, 2.077, 3.195], [-4.154, 4.154, 4.557], [0.0, 0.0, 4.557], [0.0, 4.154, 4.557], [-6.231, 4.132, 5.968], [2.082, 4.175, 5.939], [-2.083, 4.136, 5.916], [-6.148, 6.257, 7.496], [-2.095, 2.1, 7.522], [-2.147, 6.16, 7.52], [-4.21, 2.113, 9.194], [0.005, 2.084, 9.183], [-4.122, 6.177, 9.252], [-6.652, 4.301, 9.703], [2.941, 4.063, 9.769], [0.019, 4.175, 10.484], [-4.011, 4.123, 10.714], [-2.232, 2.147, 10.833], [-1.936, 6.123, 10.922], [-4.442, 6.645, 11.828], [0.344, 1.759, 11.808], [1.926, 4.099, 12.111], [-1.982, 4.086, 12.357], [-6.229, 4.12, 12.401], [-4.133, 4.103, 13.782], [-1.982, 1.921, 13.717], [0.041, 4.378, 13.742], [-1.991, 6.156, 13.868], [2.084, 2.242, 13.819], [-7.94, 4.413, 14.406], [-4.186, 6.226, 15.289], [-3.961, 2.191, 15.378], [0.092, 4.418, 17.021], [3.945, 3.938, 17.065], [-1.982, 6.621, 16.677], [-1.794, 2.1, 16.692], [1.919, 1.829, 16.709], [-3.703, 4.25, 16.764], [2.094, 4.208, 19.39], [-4.049, 6.192, 19.246], [-1.949, 4.216, 19.45], [0.062, 2.126, 19.05], [-6.168, 4.222, 19.376], [-4.086, 2.235, 19.181]]}, "structure_relaxed_in_r2scan": {"lattice_angstrom": [[4.154, 4.154, 0.0], [-8.308, 4.154, 0.0], [0.082, 0.049, 35.122]], "species": ["In", "Li", "Li", "Li", "Li", "Li", "As", "As", "As", "Li", "Li", "Li", "Li", "In", "Li", "Li", "As", "As", "As", "Ga", "Ga", "Ga", "As", "As", "As", "In", "In", "In", "As", "As", "As", "Ga", "Ga", "Ga", "As", "As", "As", "In", "In", "In", "As", "As", "As", "Ga", "Ga", "Ga", "As", "As", "As", "In", "In", "In", "As", "As", "As", "Li", "Li", "Ga", "Li", "Li", "Li", "Li", "Li", "As", "As", "As", "Ga", "Li", "Li", "Li", "Li", "Ga", "As", "As", "Li", "Li", "Li", "Li", "Li", "Li", "Li", "Li", "Li", "Li", "Li", "Li"], "cartesian_positions_angstrom": [[-4.176, 4.108, -13.648], [-6.169, 6.224, -13.42], [-4.155, 8.424, -13.421], [-2.091, 6.235, -13.25], [-2.063, 2.051, -13.32], [0.031, 4.224, -13.273], [-2.056, 4.113, -11.901], [2.104, 4.111, -11.891], [-6.304, 4.164, -11.867], [-4.315, 6.731, -11.269], [0.559, 2.09, -11.234], [-4.152, 4.049, -10.526], [-1.972, 6.06, -10.266], [-2.163, 2.02, -10.199], [2.102, 3.328, -9.332], [-6.324, 4.612, -9.173], [-4.105, 6.205, -8.746], [0.013, 2.044, -8.672], [-0.127, 6.274, -8.654], [-4.073, 4.192, -7.29], [-0.026, -0.074, -7.257], [-0.044, 4.157, -7.309], [-6.211, 4.156, -5.926], [2.047, 4.148, -5.919], [-2.057, 4.159, -5.887], [-2.077, 6.231, -4.323], [2.077, 2.077, -4.323], [-2.077, 2.077, -4.323], [0.0, 6.231, -2.726], [-4.154, 6.231, -2.726], [0.0, 2.077, -2.726], [-4.154, 4.154, -1.363], [0.0, 0.0, -1.363], [0.0, 4.154, -1.363], [-6.231, 4.154, 0.0], [2.077, 4.154, 0.0], [-2.077, 4.154, 0.0], [-2.077, 6.231, 1.597], [2.077, 2.077, 1.597], [-2.077, 2.077, 1.597], [0.0, 6.231, 3.195], [-4.154, 6.231, 3.195], [0.0, 2.077, 3.195], [-4.154, 4.154, 4.557], [0.0, 0.0, 4.557], [0.0, 4.154, 4.557], [-6.229, 4.131, 5.944], [2.079, 4.167, 5.92], [-2.082, 4.14, 5.898], [-6.144, 6.25, 7.496], [-2.084, 2.098, 7.514], [-2.138, 6.161, 7.522], [-4.19, 2.103, 9.154], [0.007, 2.089, 9.148], [-4.119, 6.185, 9.236], [-6.667, 4.329, 9.73], [2.954, 4.076, 9.795], [0.008, 4.175, 10.524], [-4.026, 4.113, 10.71], [-2.243, 2.153, 10.829], [-1.906, 6.169, 10.91], [-4.469, 6.559, 11.871], [0.338, 1.798, 11.812], [1.971, 4.124, 12.147], [-1.978, 4.134, 12.29], [-6.215, 4.158, 12.358], [-4.146, 4.176, 13.788], [-2.013, 2.018, 13.691], [0.042, 4.432, 13.713], [-1.996, 6.225, 13.864], [2.03, 2.184, 13.88], [-8.241, 4.431, 14.138], [-4.17, 6.313, 15.282], [-3.953, 2.234, 15.362], [0.119, 4.396, 17.008], [4.008, 3.958, 17.15], [-1.967, 6.606, 16.728], [-1.778, 2.061, 16.684], [2.032, 1.886, 16.817], [-3.736, 4.281, 16.817], [2.088, 4.169, 19.456], [-4.051, 6.127, 19.302], [-1.896, 4.196, 19.522], [0.077, 2.105, 19.079], [-6.164, 4.216, 19.461], [-4.031, 2.257, 19.192]]}}, {"contact_face": "(100)", "contact_strains_percent": [6.9, 6.9], "area_angstrom2": 69.0, "formula": "As36Ga16In16Li38", "electron_barrier_eV": -0.3, "hole_barrier_eV": 0.82, "interface_energy_J_per_m2": -2.6, "depth_of_the_deepest_atom_whose_bonding_differs_from_the_bulks_angstrom": 4.5, "k_mesh": [4, 4, 1], "largest_force_eV_per_angstrom": 0.079, "relaxation_settled": true, "thickest_mixed_layer_angstrom": 6.5, "contact_atoms": 38, "contact_atoms_over_3.6_angstrom_from_the_semiconductors": 0, "structure_from_the_learned_potential": {"lattice_angstrom": [[8.308, 0.0, 0.0], [0.0, 8.308, 0.0], [1.829, -2.122, 33.165]], "species": ["As", "As", "As", "Li", "Li", "Li", "Li", "Li", "In", "Li", "Li", "Li", "As", "As", "Li", "Li", "In", "In", "In", "Li", "Li", "Li", "As", "As", "As", "As", "Ga", "Ga", "Ga", "Ga", "As", "As", "As", "As", "In", "In", "In", "In", "As", "As", "As", "As", "Ga", "Ga", "Ga", "Ga", "As", "As", "As", "As", "In", "In", "In", "In", "As", "As", "As", "As", "Ga", "Ga", "Ga", "Ga", "As", "As", "As", "As", "In", "In", "In", "In", "As", "As", "As", "As", "Li", "Li", "Li", "Li", "Ga", "Ga", "Li", "Li", "Li", "Ga", "Li", "Li", "Li", "Li", "Li", "Li", "Li", "Li", "Ga", "As", "As", "As", "Li", "Li", "Li", "Li", "Li", "Li", "Li", "Li", "Li", "Li"], "cartesian_positions_angstrom": [[2.033, 6.475, -15.604], [4.162, 2.339, -15.295], [8.279, 2.327, -15.272], [3.486, 4.714, -14.162], [0.588, 8.042, -13.969], [3.616, 8.021, -13.991], [6.212, 1.42, -14.283], [2.077, 2.096, -13.939], [6.094, 8.002, -12.138], [8.926, 4.719, -14.144], [4.134, 2.318, -12.522], [8.321, 2.335, -12.507], [2.13, 8.425, -11.971], [2.066, 4.195, -12.003], [0.642, 6.335, -11.359], [3.518, 6.284, -11.36], [6.234, 5.46, -10.509], [6.228, 2.41, -10.449], [2.087, 2.146, -10.31], [2.096, 7.684, -9.36], [2.088, 4.865, -9.37], [6.253, 7.955, -9.052], [8.313, 6.222, -8.779], [4.167, 6.22, -8.771], [8.27, 2.095, -8.703], [4.199, 2.108, -8.687], [0.017, -0.02, -7.289], [8.284, 4.2, -7.293], [4.153, -0.017, -7.29], [4.182, 4.208, -7.279], [6.237, 8.309, -5.936], [6.238, 4.158, -5.916], [2.084, -0.008, -5.942], [2.078, 4.156, -5.935], [6.231, 6.231, -4.323], [6.231, 2.077, -4.323], [2.077, 6.231, -4.323], [2.077, 2.077, -4.323], [0.0, 6.231, -2.726], [8.308, 2.077, -2.726], [4.154, 6.231, -2.726], [4.154, 2.077, -2.726], [0.0, 0.0, -1.363], [8.308, 4.154, -1.363], [4.154, 0.0, -1.363], [4.154, 4.154, -1.363], [6.231, 8.308, 0.0], [6.231, 4.154, 0.0], [2.077, 0.0, 0.0], [2.077, 4.154, 0.0], [6.231, 6.231, 1.597], [6.231, 2.077, 1.597], [2.077, 6.231, 1.597], [2.077, 2.077, 1.597], [0.0, 6.231, 3.195], [8.308, 2.077, 3.195], [4.154, 6.231, 3.195], [4.154, 2.077, 3.195], [0.0, 0.0, 4.557], [8.308, 4.154, 4.557], [4.154, 0.0, 4.557], [4.154, 4.154, 4.557], [6.246, 8.259, 5.968], [6.243, 4.171, 5.965], [2.066, -0.044, 5.931], [2.067, 4.202, 5.934], [1.883, 2.079, 7.399], [6.045, 2.063, 7.487], [6.486, 6.206, 7.609], [2.149, 6.235, 7.585], [8.131, 2.095, 9.253], [4.315, 6.214, 9.191], [3.888, 2.052, 9.147], [0.251, 6.24, 9.43], [1.516, 0.226, 9.874], [1.553, 3.908, 9.898], [7.168, 4.342, 10.159], [7.072, 8.144, 10.006], [4.176, 8.226, 10.748], [4.189, 4.197, 10.742], [5.917, 2.124, 10.514], [2.207, 6.181, 11.52], [5.53, 6.196, 11.765], [0.084, 2.086, 11.86], [3.319, 2.08, 11.735], [3.915, 7.486, 13.759], [2.059, 3.77, 13.075], [5.671, 3.611, 12.998], [5.789, 0.739, 12.795], [8.037, 4.777, 14.035], [1.957, 0.418, 12.866], [7.986, 7.472, 13.229], [8.005, 1.972, 14.244], [1.745, 6.297, 14.148], [6.008, 6.224, 14.232], [3.87, 1.951, 14.272], [5.858, 0.423, 15.344], [1.892, 8.712, 15.373], [7.989, 7.086, 15.921], [3.854, 4.927, 14.77], [2.111, 3.238, 15.909], [5.655, 3.368, 15.866], [3.899, 1.404, 16.889], [-0.265, 1.443, 17.176], [5.231, 6.385, 16.642], [2.396, 6.316, 16.621]]}, "structure_relaxed_in_r2scan": {"lattice_angstrom": [[8.308, 0.0, 0.0], [0.0, 8.308, 0.0], [1.826, -2.124, 33.211]], "species": ["As", "As", "As", "Li", "Li", "Li", "Li", "Li", "In", "Li", "Li", "Li", "As", "As", "Li", "Li", "In", "In", "In", "Li", "Li", "Li", "As", "As", "As", "As", "Ga", "Ga", "Ga", "Ga", "As", "As", "As", "As", "In", "In", "In", "In", "As", "As", "As", "As", "Ga", "Ga", "Ga", "Ga", "As", "As", "As", "As", "In", "In", "In", "In", "As", "As", "As", "As", "Ga", "Ga", "Ga", "Ga", "As", "As", "As", "As", "In", "In", "In", "In", "As", "As", "As", "As", "Li", "Li", "Li", "Li", "Ga", "Ga", "Li", "Li", "Li", "Ga", "Li", "Li", "Li", "Li", "Li", "Li", "Li", "Li", "Ga", "As", "As", "As", "Li", "Li", "Li", "Li", "Li", "Li", "Li", "Li", "Li", "Li"], "cartesian_positions_angstrom": [[2.052, 6.489, -15.608], [4.164, 2.351, -15.286], [8.295, 2.342, -15.288], [3.496, 4.74, -14.218], [0.566, 8.047, -14.003], [3.593, 8.041, -14.004], [6.226, 1.314, -14.453], [2.077, 2.104, -13.931], [6.208, 7.873, -12.331], [8.946, 4.73, -14.203], [4.216, 2.4, -12.598], [8.245, 2.37, -12.593], [2.087, 8.43, -11.971], [2.074, 4.228, -12.012], [0.622, 6.35, -11.391], [3.531, 6.343, -11.394], [6.23, 5.424, -10.557], [6.228, 2.328, -10.466], [2.078, 2.161, -10.353], [2.078, 7.703, -9.404], [2.078, 4.889, -9.435], [6.236, 7.932, -9.152], [8.3, 6.215, -8.775], [4.165, 6.214, -8.775], [8.274, 2.092, -8.694], [4.188, 2.092, -8.69], [0.01, -0.023, -7.293], [8.287, 4.191, -7.293], [4.146, -0.025, -7.293], [4.175, 4.192, -7.293], [6.232, 8.309, -5.93], [6.232, 4.158, -5.915], [2.078, -0.007, -5.926], [2.076, 4.155, -5.925], [6.231, 6.231, -4.323], [6.231, 2.077, -4.323], [2.077, 6.231, -4.323], [2.077, 2.077, -4.323], [0.0, 6.231, -2.726], [8.308, 2.077, -2.726], [4.154, 6.231, -2.726], [4.154, 2.077, -2.726], [0.0, 0.0, -1.363], [8.308, 4.154, -1.363], [4.154, 0.0, -1.363], [4.154, 4.154, -1.363], [6.231, 8.308, 0.0], [6.231, 4.154, 0.0], [2.077, 0.0, 0.0], [2.077, 4.154, 0.0], [6.231, 6.231, 1.597], [6.231, 2.077, 1.597], [2.077, 6.231, 1.597], [2.077, 2.077, 1.597], [0.0, 6.231, 3.195], [8.308, 2.077, 3.195], [4.154, 6.231, 3.195], [4.154, 2.077, 3.195], [0.0, 0.0, 4.557], [8.308, 4.154, 4.557], [4.154, 0.0, 4.557], [4.154, 4.154, 4.557], [6.246, 8.281, 5.941], [6.238, 4.182, 5.931], [2.066, -0.042, 5.911], [2.072, 4.196, 5.912], [1.844, 2.072, 7.415], [6.096, 2.082, 7.505], [6.501, 6.226, 7.604], [2.158, 6.239, 7.591], [8.151, 2.132, 9.215], [4.332, 6.198, 9.153], [3.906, 2.023, 9.128], [0.248, 6.249, 9.415], [1.447, 0.261, 9.998], [1.575, 3.942, 9.818], [7.128, 4.328, 10.109], [7.126, 8.188, 10.097], [4.147, 8.204, 10.729], [4.17, 4.183, 10.736], [5.944, 2.096, 10.55], [2.216, 6.161, 11.576], [5.531, 6.19, 11.785], [-0.117, 1.644, 12.078], [3.409, 2.062, 11.767], [3.917, 7.51, 13.839], [1.966, 3.659, 13.125], [5.735, 3.544, 13.041], [5.789, 0.687, 12.844], [8.032, 4.803, 14.234], [1.986, 0.395, 12.909], [8.005, 7.421, 13.157], [8.051, 2.127, 14.42], [1.753, 6.274, 14.177], [6.012, 6.246, 14.249], [3.877, 1.948, 14.295], [5.922, 0.502, 15.37], [1.865, 8.789, 15.382], [8.026, 7.133, 15.823], [3.872, 4.889, 14.705], [2.098, 3.305, 15.951], [5.691, 3.389, 15.906], [3.904, 1.407, 16.892], [-0.259, 1.511, 17.207], [5.265, 6.386, 16.646], [2.421, 6.33, 16.617]]}}, {"contact_face": "(110)", "contact_strains_percent": [5.9, -4.6], "area_angstrom2": 69.0, "formula": "As38Ga15In16Li44", "electron_barrier_eV": -0.55, "hole_barrier_eV": 1.07, "interface_energy_J_per_m2": -2.48, "rough_electron_barriers_at_the_semiconductors_upper_and_lower_faces_from_the_field_in_its_middle_eV": [-0.31, -0.79], "depth_of_the_deepest_atom_whose_bonding_differs_from_the_bulks_angstrom": 5.9, "k_mesh": [4, 2, 1], "largest_force_eV_per_angstrom": 0.1, "relaxation_settled": true, "thickest_mixed_layer_angstrom": 6.3, "contact_atoms": 44, "contact_atoms_over_3.6_angstrom_from_the_semiconductors": 0, "structure_from_the_learned_potential": {"lattice_angstrom": [[4.154, 4.154, 0.0], [-8.308, 8.308, 0.0], [-1.819, 1.53, 35.564]], "species": ["As", "As", "In", "Li", "Li", "Li", "Li", "Li", "Li", "Li", "As", "As", "As", "Li", "Li", "Li", "Li", "In", "In", "In", "Li", "Li", "As", "As", "As", "As", "Ga", "Ga", "Ga", "Ga", "As", "As", "As", "As", "In", "In", "In", "In", "As", "As", "As", "As", "Ga", "Ga", "Ga", "Ga", "As", "As", "As", "As", "In", "In", "In", "In", "As", "As", "As", "As", "Ga", "Ga", "Ga", "Ga", "As", "As", "As", "As", "In", "In", "In", "In", "As", "As", "As", "As", "Li", "Li", "Li", "Ga", "Li", "Li", "Li", "Ga", "Li", "Li", "As", "As", "Ga", "As", "Li", "Li", "Li", "Li", "Li", "Li", "Li", "As", "As", "Li", "Li", "Li", "Li", "Li", "Li", "Li", "Li", "Li", "Li", "Li", "Li", "Li", "Li", "Li", "Li"], "cartesian_positions_angstrom": [[-4.076, 6.208, -15.238], [0.362, 6.062, -14.855], [1.965, 3.511, -14.539], [-1.543, 2.524, -13.781], [0.741, 0.696, -14.062], [-1.977, 5.965, -13.587], [-4.179, 8.001, -13.336], [-6.188, 6.284, -13.654], [-4.04, 4.089, -13.46], [0.399, 4.917, -12.614], [-2.035, 8.306, -11.995], [-6.354, 8.394, -11.95], [-1.859, 3.98, -11.733], [-4.76, 11.612, -11.707], [0.513, 2.526, -11.299], [-4.165, 8.412, -10.606], [-4.088, 4.091, -10.582], [2.073, 5.457, -10.395], [-1.988, 6.23, -10.343], [-2.111, 10.434, -10.32], [-6.359, 9.363, -9.565], [-1.966, 3.715, -8.818], [-4.266, 10.439, -8.818], [-4.127, 6.244, -8.719], [-0.028, 2.087, -8.743], [0.053, 6.237, -8.659], [-0.054, 8.321, -7.227], [-4.148, 8.425, -7.328], [0.015, 0.033, -7.342], [0.099, 4.103, -7.238], [-2.111, 8.313, -5.932], [-6.218, 8.302, -5.958], [2.135, 4.147, -5.921], [-2.064, 4.165, -5.945], [-2.077, 6.231, -4.323], [-6.231, 6.231, -4.323], [2.077, 2.077, -4.323], [2.077, 6.231, -4.323], [0.0, 6.231, -2.726], [-4.154, 6.231, -2.726], [-4.154, 10.385, -2.726], [0.0, 2.077, -2.726], [0.0, 8.308, -1.363], [-4.154, 8.308, -1.363], [0.0, 0.0, -1.363], [0.0, 4.154, -1.363], [-2.077, 8.308, 0.0], [-6.231, 8.308, 0.0], [2.077, 4.154, 0.0], [-2.077, 4.154, 0.0], [-2.077, 6.231, 1.597], [-6.231, 6.231, 1.597], [2.077, 2.077, 1.597], [2.077, 6.231, 1.597], [0.0, 6.231, 3.195], [-4.154, 6.231, 3.195], [-4.154, 10.385, 3.195], [0.0, 2.077, 3.195], [0.0, 8.308, 4.557], [-4.154, 8.308, 4.557], [0.0, 0.0, 4.557], [0.0, 4.154, 4.557], [-2.068, 8.357, 5.904], [-6.259, 8.37, 5.948], [2.081, 4.105, 5.959], [-2.063, 4.081, 5.929], [-2.062, 6.232, 7.374], [-6.26, 6.294, 7.483], [-1.982, 1.994, 7.563], [1.891, 2.078, 7.651], [0.02, 6.144, 9.076], [-4.196, 10.296, 9.146], [-4.087, 6.156, 9.095], [-0.108, 2.166, 9.419], [-1.283, 8.225, 9.478], [-2.023, 4.243, 9.689], [3.669, 4.055, 10.421], [-4.059, 8.223, 10.425], [0.561, 4.284, 10.734], [-2.321, 10.58, 10.723], [-6.284, 10.036, 11.054], [0.299, 7.003, 11.422], [-1.36, 2.049, 11.831], [-4.142, 5.719, 11.64], [-1.958, 8.148, 11.989], [-5.477, 7.94, 12.415], [-1.602, 5.509, 12.361], [2.26, 3.776, 12.606], [-7.843, 7.77, 13.185], [-1.875, 10.158, 13.923], [-5.882, 9.86, 14.002], [-3.366, 7.407, 13.936], [0.222, 4.358, 13.8], [0.205, 7.644, 13.988], [2.955, 4.879, 14.713], [-1.9, 5.352, 14.895], [-7.374, 7.813, 15.761], [-3.863, 5.577, 16.515], [-1.616, 7.29, 16.71], [-5.461, 7.984, 17.425], [0.281, 1.602, 16.886], [-2.212, 3.382, 16.518], [-3.101, 9.67, 16.589], [2.758, 3.034, 16.729], [0.134, 5.058, 16.655], [-5.196, 5.523, 19.3], [-3.562, 8.286, 19.399], [-6.339, 10.033, 19.417], [-0.518, 3.311, 18.928], [-3.716, 3.04, 19.07], [-7.797, 7.471, 18.719], [2.007, 4.849, 18.874], [-2.064, 5.662, 19.253]]}, "structure_relaxed_in_r2scan": {"lattice_angstrom": [[4.154, 4.154, 0.0], [-8.308, 8.308, 0.0], [-1.818, 1.509, 35.619]], "species": ["As", "As", "In", "Li", "Li", "Li", "Li", "Li", "Li", "Li", "As", "As", "As", "Li", "Li", "Li", "Li", "In", "In", "In", "Li", "Li", "As", "As", "As", "As", "Ga", "Ga", "Ga", "Ga", "As", "As", "As", "As", "In", "In", "In", "In", "As", "As", "As", "As", "Ga", "Ga", "Ga", "Ga", "As", "As", "As", "As", "In", "In", "In", "In", "As", "As", "As", "As", "Ga", "Ga", "Ga", "Ga", "As", "As", "As", "As", "In", "In", "In", "In", "As", "As", "As", "As", "Li", "Li", "Li", "Ga", "Li", "Li", "Li", "Ga", "Li", "Li", "As", "As", "Ga", "As", "Li", "Li", "Li", "Li", "Li", "Li", "Li", "As", "As", "Li", "Li", "Li", "Li", "Li", "Li", "Li", "Li", "Li", "Li", "Li", "Li", "Li", "Li", "Li", "Li"], "cartesian_positions_angstrom": [[-4.061, 6.209, -15.169], [0.318, 6.082, -14.869], [2.061, 3.479, -14.498], [-1.567, 2.459, -13.82], [0.745, 0.689, -14.135], [-1.974, 5.971, -13.638], [-4.201, 8.004, -13.328], [-6.2, 6.286, -13.704], [-4.062, 4.088, -13.499], [0.394, 4.846, -12.698], [-2.052, 8.32, -11.957], [-6.385, 8.408, -11.929], [-1.846, 3.95, -11.714], [-4.802, 11.724, -11.955], [0.538, 2.477, -11.425], [-4.184, 8.405, -10.597], [-4.095, 4.098, -10.596], [2.072, 5.432, -10.382], [-2.0, 6.215, -10.354], [-2.143, 10.451, -10.318], [-6.347, 9.415, -9.597], [-1.961, 3.711, -8.862], [-4.268, 10.422, -8.748], [-4.14, 6.254, -8.696], [-0.023, 2.09, -8.724], [0.049, 6.247, -8.643], [-0.061, 8.323, -7.235], [-4.137, 8.413, -7.312], [0.013, 0.036, -7.338], [0.105, 4.106, -7.242], [-2.108, 8.313, -5.904], [-6.222, 8.302, -5.94], [2.143, 4.151, -5.898], [-2.062, 4.162, -5.934], [-2.077, 6.231, -4.323], [-6.231, 6.231, -4.323], [2.077, 2.077, -4.323], [2.077, 6.231, -4.323], [0.0, 6.231, -2.726], [-4.154, 6.231, -2.726], [-4.154, 10.385, -2.726], [0.0, 2.077, -2.726], [0.0, 8.308, -1.363], [-4.154, 8.308, -1.363], [0.0, 0.0, -1.363], [0.0, 4.154, -1.363], [-2.077, 8.308, 0.0], [-6.231, 8.308, 0.0], [2.077, 4.154, 0.0], [-2.077, 4.154, 0.0], [-2.077, 6.231, 1.597], [-6.231, 6.231, 1.597], [2.077, 2.077, 1.597], [2.077, 6.231, 1.597], [0.0, 6.231, 3.195], [-4.154, 6.231, 3.195], [-4.154, 10.385, 3.195], [0.0, 2.077, 3.195], [0.0, 8.308, 4.557], [-4.154, 8.308, 4.557], [0.0, 0.0, 4.557], [0.0, 4.154, 4.557], [-2.07, 8.359, 5.884], [-6.255, 8.382, 5.924], [2.081, 4.115, 5.943], [-2.069, 4.083, 5.893], [-2.03, 6.224, 7.374], [-6.24, 6.305, 7.487], [-1.994, 2.013, 7.578], [1.9, 2.086, 7.659], [0.014, 6.124, 9.064], [-4.175, 10.291, 9.115], [-4.066, 6.172, 9.062], [-0.097, 2.165, 9.392], [-1.21, 8.232, 9.511], [-2.091, 4.251, 9.789], [3.638, 4.056, 10.387], [-4.013, 8.221, 10.446], [0.533, 4.282, 10.767], [-2.336, 10.572, 10.763], [-6.249, 10.04, 11.087], [0.284, 6.913, 11.46], [-1.367, 2.079, 11.847], [-4.151, 5.725, 11.634], [-1.894, 8.166, 11.982], [-5.454, 7.962, 12.396], [-1.735, 5.442, 12.376], [2.279, 3.8, 12.551], [-7.837, 7.79, 13.127], [-1.871, 10.188, 13.958], [-5.879, 9.868, 14.044], [-3.339, 7.373, 13.92], [0.256, 4.462, 13.778], [0.183, 7.68, 13.991], [2.933, 4.854, 14.723], [-1.937, 5.345, 14.887], [-7.373, 7.819, 15.612], [-3.83, 5.572, 16.556], [-1.667, 7.284, 16.699], [-5.448, 8.036, 17.307], [0.343, 1.563, 16.85], [-2.181, 3.309, 16.464], [-3.079, 9.767, 16.632], [2.833, 3.127, 16.793], [0.129, 5.008, 16.602], [-5.269, 5.508, 19.292], [-3.607, 8.204, 19.361], [-6.288, 10.003, 19.448], [-0.479, 3.313, 18.91], [-3.772, 3.014, 19.089], [-7.814, 7.47, 18.878], [2.014, 4.862, 18.865], [-2.039, 5.616, 19.312]]}}, {"contact_face": "(110)", "contact_strains_percent": [2.2, -1.2], "area_angstrom2": 86.3, "formula": "As47Ga19In20Li55", "electron_barrier_eV": -0.62, "hole_barrier_eV": 1.14, "interface_energy_J_per_m2": -2.45, "depth_of_the_deepest_atom_whose_bonding_differs_from_the_bulks_angstrom": 5.9, "k_mesh": [6, 2, 1], "largest_force_eV_per_angstrom": 0.056, "relaxation_settled": true, "thickest_mixed_layer_angstrom": 6.5, "contact_atoms": 55, "contact_atoms_over_3.6_angstrom_from_the_semiconductors": 2, "structure_from_the_learned_potential": {"lattice_angstrom": [[4.154, 4.154, 0.0], [-12.462, 8.308, 0.0], [2.075, -3.698, 35.206]], "species": ["As", "As", "As", "Li", "Li", "Li", "Li", "Li", "Li", "Li", "Li", "Li", "Li", "As", "As", "In", "Li", "As", "Li", "In", "Li", "In", "Li", "In", "In", "Li", "Li", "Li", "As", "As", "As", "As", "As", "Ga", "Ga", "Ga", "Ga", "Ga", "As", "As", "As", "As", "As", "In", "In", "In", "In", "In", "As", "As", "As", "As", "As", "Ga", "Ga", "Ga", "Ga", "Ga", "As", "As", "As", "As", "As", "In", "In", "In", "In", "In", "As", "As", "As", "As", "As", "Ga", "Ga", "Ga", "Ga", "Ga", "As", "As", "As", "As", "As", "In", "In", "In", "In", "In", "As", "As", "As", "As", "As", "Ga", "Ga", "Li", "Ga", "Li", "Li", "Li", "Li", "Li", "Li", "Li", "As", "As", "As", "As", "Li", "As", "Li", "Li", "Li", "Li", "Li", "Li", "Li", "Li", "Li", "Ga", "As", "Li", "Li", "Li", "Li", "Li", "Li", "Li", "Li", "Li", "Li", "Li", "Li", "Li", "Li", "Li", "Li", "Li", "Li", "Li", "Li"], "cartesian_positions_angstrom": [[1.633, 3.318, -15.534], [-5.947, 5.364, -15.175], [-9.719, 7.377, -15.029], [1.863, 5.694, -14.9], [-8.857, 9.105, -13.145], [-0.779, 7.218, -14.816], [-4.819, 9.48, -13.832], [0.837, 1.599, -13.624], [-0.784, 4.018, -14.193], [-8.474, 7.317, -11.125], [-4.814, 6.476, -13.0], [2.564, 3.658, -13.075], [-2.244, 8.496, -12.853], [-2.052, 6.076, -12.949], [-1.506, 1.967, -12.637], [-11.151, 7.045, -12.547], [-3.158, 3.87, -12.564], [-6.289, 8.409, -12.138], [0.33, 5.178, -11.743], [-10.244, 10.272, -10.822], [-0.302, 0.436, -10.932], [-6.136, 5.79, -10.455], [-4.144, 8.133, -10.621], [-2.154, 5.677, -10.253], [-1.923, 2.878, -10.128], [-6.383, 9.502, -9.872], [-10.43, 7.936, -8.985], [2.023, 4.042, -8.745], [-8.37, 10.444, -8.79], [-8.33, 6.287, -8.836], [0.15, 1.98, -8.729], [0.03, 6.177, -8.804], [-4.188, 6.298, -8.705], [-8.209, 8.362, -7.341], [-4.209, 4.131, -7.373], [-4.131, 8.422, -7.328], [0.007, -0.065, -7.163], [-0.111, 4.15, -7.275], [-10.322, 8.296, -5.944], [-6.233, 4.157, -5.956], [-6.194, 8.323, -5.947], [2.027, 4.156, -5.924], [-2.15, 4.147, -5.957], [-6.231, 10.385, -4.323], [-2.077, 6.231, -4.323], [-6.231, 6.231, -4.323], [-10.385, 10.385, -4.323], [-2.077, 2.077, -4.323], [-8.308, 6.231, -2.726], [0.0, 6.231, -2.726], [-4.154, 6.231, -2.726], [-8.308, 10.385, -2.726], [0.0, 2.077, -2.726], [-8.308, 8.308, -1.363], [-4.154, 4.154, -1.363], [-4.154, 8.308, -1.363], [0.0, 0.0, -1.363], [0.0, 4.154, -1.363], [-10.385, 8.308, 0.0], [-6.231, 4.154, 0.0], [-6.231, 8.308, 0.0], [2.077, 4.154, 0.0], [-2.077, 4.154, 0.0], [-6.231, 10.385, 1.597], [-2.077, 6.231, 1.597], [-6.231, 6.231, 1.597], [-10.385, 10.385, 1.597], [-2.077, 2.077, 1.597], [-8.308, 6.231, 3.195], [0.0, 6.231, 3.195], [-4.154, 6.231, 3.195], [-8.308, 10.385, 3.195], [0.0, 2.077, 3.195], [-8.308, 8.308, 4.557], [-4.154, 4.154, 4.557], [-4.154, 8.308, 4.557], [0.0, 0.0, 4.557], [0.0, 4.154, 4.557], [-10.368, 8.297, 5.952], [-6.229, 4.158, 5.919], [-6.246, 8.333, 5.962], [2.071, 4.118, 5.944], [-2.067, 4.129, 5.955], [-1.997, 6.242, 7.461], [-6.381, 6.223, 7.47], [-1.992, 2.029, 7.51], [-10.331, 10.36, 7.549], [-6.294, 10.409, 7.566], [-4.189, 6.314, 9.076], [0.059, 6.228, 9.184], [-8.35, 6.209, 9.242], [-8.313, 10.362, 9.28], [0.035, 2.066, 9.196], [-4.161, 4.225, 10.338], [-4.128, 8.32, 10.62], [-2.127, 6.099, 10.549], [4.19, 4.156, 10.591], [-8.367, 8.311, 10.716], [0.09, 4.097, 10.598], [-6.243, 10.306, 10.873], [-1.849, 2.147, 10.78], [-10.389, 10.435, 10.827], [-4.521, 6.09, 12.56], [-6.387, 6.34, 10.762], [-1.931, 8.207, 11.946], [-5.926, 8.237, 12.448], [-2.428, 4.218, 12.274], [-10.461, 8.307, 12.168], [0.091, 6.29, 11.928], [2.057, 4.259, 12.299], [-10.25, 10.356, 13.613], [-0.147, 3.994, 13.56], [-1.953, 6.245, 13.62], [0.042, 0.295, 13.629], [-6.384, 10.466, 13.691], [-2.296, 2.136, 13.775], [-3.629, 9.062, 13.55], [-4.311, 4.042, 14.186], [-8.291, 8.136, 13.587], [-10.129, 8.269, 15.697], [-0.317, 6.078, 15.621], [-3.419, 2.888, 17.849], [-1.775, 3.896, 15.974], [-5.643, 4.72, 16.638], [-2.951, 6.505, 15.98], [-8.917, 5.821, 16.123], [-5.761, 7.316, 14.979], [-12.484, 6.66, 16.033], [-7.715, 8.249, 17.271], [-2.342, 0.319, 15.611], [-12.013, 10.057, 16.222], [-1.984, 6.191, 18.742], [-1.345, 2.895, 19.974], [-4.625, 7.319, 17.904], [-5.047, 3.842, 20.682], [-6.134, 7.989, 20.098], [-7.711, 5.785, 18.934], [-10.118, 9.791, 18.15], [-10.59, 7.037, 18.203], [0.142, 4.335, 17.88], [-0.956, 0.562, 18.394]]}, "structure_relaxed_in_r2scan": {"lattice_angstrom": [[4.154, 4.154, 0.0], [-12.462, 8.308, 0.0], [1.956, -3.438, 35.286]], "species": ["As", "As", "As", "Li", "Li", "Li", "Li", "Li", "Li", "Li", "Li", "Li", "Li", "As", "As", "In", "Li", "As", "Li", "In", "Li", "In", "Li", "In", "In", "Li", "Li", "Li", "As", "As", "As", "As", "As", "Ga", "Ga", "Ga", "Ga", "Ga", "As", "As", "As", "As", "As", "In", "In", "In", "In", "In", "As", "As", "As", "As", "As", "Ga", "Ga", "Ga", "Ga", "Ga", "As", "As", "As", "As", "As", "In", "In", "In", "In", "In", "As", "As", "As", "As", "As", "Ga", "Ga", "Ga", "Ga", "Ga", "As", "As", "As", "As", "As", "In", "In", "In", "In", "In", "As", "As", "As", "As", "As", "Ga", "Ga", "Li", "Ga", "Li", "Li", "Li", "Li", "Li", "Li", "Li", "As", "As", "As", "As", "Li", "As", "Li", "Li", "Li", "Li", "Li", "Li", "Li", "Li", "Li", "Ga", "As", "Li", "Li", "Li", "Li", "Li", "Li", "Li", "Li", "Li", "Li", "Li", "Li", "Li", "Li", "Li", "Li", "Li", "Li", "Li", "Li"], "cartesian_positions_angstrom": [[1.738, 3.105, -15.284], [-5.898, 5.384, -15.168], [-9.66, 7.223, -14.884], [1.792, 5.579, -14.806], [-8.8, 9.094, -13.301], [-0.87, 7.132, -15.128], [-4.297, 9.977, -13.172], [0.8, 1.626, -13.41], [-0.846, 3.86, -14.338], [-8.479, 7.908, -10.837], [-4.65, 6.609, -13.25], [2.717, 3.613, -13.01], [-2.054, 8.381, -12.929], [-1.945, 5.953, -13.023], [-1.526, 1.915, -12.54], [-11.055, 7.054, -12.508], [-3.217, 3.735, -12.812], [-6.258, 8.356, -12.146], [0.368, 4.826, -11.888], [-10.274, 10.389, -10.758], [-0.251, 0.414, -10.875], [-6.223, 5.914, -10.576], [-4.137, 8.159, -10.587], [-2.121, 5.706, -10.325], [-1.956, 2.889, -10.114], [-6.315, 9.78, -10.021], [-10.447, 8.071, -8.826], [1.978, 4.145, -8.778], [-8.359, 10.418, -8.73], [-8.338, 6.302, -8.788], [0.126, 1.967, -8.661], [0.009, 6.177, -8.764], [-4.223, 6.273, -8.762], [-8.182, 8.346, -7.315], [-4.231, 4.137, -7.388], [-4.136, 8.382, -7.37], [-0.042, -0.067, -7.13], [-0.157, 4.115, -7.27], [-10.336, 8.297, -5.918], [-6.253, 4.156, -5.95], [-6.167, 8.316, -5.925], [1.98, 4.154, -5.893], [-2.191, 4.152, -5.933], [-6.231, 10.385, -4.323], [-2.077, 6.231, -4.323], [-6.231, 6.231, -4.323], [-10.385, 10.385, -4.323], [-2.077, 2.077, -4.323], [-8.308, 6.231, -2.726], [0.0, 6.231, -2.726], [-4.154, 6.231, -2.726], [-8.308, 10.385, -2.726], [0.0, 2.077, -2.726], [-8.308, 8.308, -1.363], [-4.154, 4.154, -1.363], [-4.154, 8.308, -1.363], [0.0, 0.0, -1.363], [0.0, 4.154, -1.363], [-10.385, 8.308, 0.0], [-6.231, 4.154, 0.0], [-6.231, 8.308, 0.0], [2.077, 4.154, 0.0], [-2.077, 4.154, 0.0], [-6.231, 10.385, 1.597], [-2.077, 6.231, 1.597], [-6.231, 6.231, 1.597], [-10.385, 10.385, 1.597], [-2.077, 2.077, 1.597], [-8.308, 6.231, 3.195], [0.0, 6.231, 3.195], [-4.154, 6.231, 3.195], [-8.308, 10.385, 3.195], [0.0, 2.077, 3.195], [-8.308, 8.308, 4.557], [-4.154, 4.154, 4.557], [-4.154, 8.308, 4.557], [0.0, 0.0, 4.557], [0.0, 4.154, 4.557], [-10.374, 8.304, 5.919], [-6.228, 4.159, 5.896], [-6.243, 8.332, 5.936], [2.067, 4.128, 5.915], [-2.076, 4.144, 5.929], [-2.016, 6.251, 7.482], [-6.353, 6.221, 7.481], [-2.042, 2.043, 7.507], [-10.368, 10.366, 7.539], [-6.287, 10.412, 7.558], [-4.192, 6.313, 9.067], [0.027, 6.244, 9.168], [-8.339, 6.216, 9.195], [-8.33, 10.374, 9.194], [-0.004, 2.09, 9.136], [-4.161, 4.223, 10.393], [-4.135, 8.33, 10.626], [-2.137, 6.125, 10.596], [4.162, 4.171, 10.553], [-8.374, 8.328, 10.679], [0.039, 4.112, 10.622], [-6.265, 10.325, 10.845], [-1.918, 2.146, 10.769], [-10.408, 10.443, 10.791], [-4.658, 6.126, 12.761], [-6.373, 6.37, 10.765], [-1.954, 8.243, 11.946], [-5.95, 8.284, 12.378], [-2.391, 4.228, 12.244], [-10.511, 8.325, 12.059], [0.013, 6.307, 12.199], [2.11, 4.232, 12.2], [-10.315, 10.326, 13.606], [-0.03, 4.007, 13.625], [-2.112, 6.293, 13.71], [0.081, 0.2, 13.707], [-6.326, 10.517, 13.647], [-2.114, 2.084, 13.715], [-3.646, 8.936, 13.702], [-4.223, 4.09, 14.331], [-8.361, 8.171, 13.598], [-10.066, 8.201, 15.807], [-0.192, 5.985, 15.424], [-3.658, 3.196, 17.835], [-1.661, 3.754, 15.941], [-5.82, 4.937, 16.634], [-2.695, 6.386, 16.239], [-8.866, 5.836, 16.19], [-5.834, 7.449, 15.08], [-12.374, 6.42, 16.017], [-7.763, 8.197, 17.576], [-2.242, 0.362, 15.731], [-11.886, 10.172, 16.24], [-2.179, 6.03, 19.262], [-1.41, 2.242, 19.8], [-4.555, 7.325, 18.014], [-4.974, 4.261, 20.459], [-6.138, 8.179, 20.091], [-7.761, 5.814, 19.039], [-10.136, 9.71, 18.292], [-10.468, 7.007, 18.367], [0.006, 4.698, 17.879], [-0.627, 0.123, 18.132]]}}], "notes_on_the_results": {"notes": ["in cells 1, 2, 3 and 4 the two interfaces together are rich in the semiconductor's anions, as the search could choose among a face's endings and add atoms; a real contact with fewer to draw on could have another barrier", "in cells 2 and 3 none of the contact's atoms is clear of the semiconductor's, so the Fermi level is the reacted layer's, which needn't be a metal", "at electron barriers under 0.17 eV the Fermi level is inside r²SCAN's own conduction band, whose electrons may hold the barrier up", "in all of its cells the two crystals have mixed, so the interface isn't abrupt: the barrier there is that of the mixed layer found, and not of the contact's own crystal and face, and the interface energy includes the heat of that reaction, as far as this thin cell and short search let it go", "the search could add or remove atoms at the chemical potentials given, as if from a reservoir, and the interface energy includes what that gained; had the two crystals been their only source, with pure elements left over or the alloy's proportions shifted, the same cells would give −2.31 J/m², or less if those elements reacted in turn", "in cells 1, 2, 3 and 4 the thin contact has sheared, changed its structure or lost its order, as most atoms in its middle have left its crystal's sites, and the interface energy includes what that gained", "along (001) this ordered alloy is a stack of pure planes, and the search tried only three of each face's four endings, so which parent compound's layer meets the contact, and a surplus of up to a plane, may come from that limit or from only a slight preference", "the calculated gap is 0.2 to 0.4 eV narrower than the measured one"]}, "run_times": ["structure search with the learned potential PET-MAD, 10 runs (79 to 141 atoms): 357 to 872 s each on 16 vCPUs (AMD EPYC, Intel Xeon).", "r²SCAN relaxation in our DFT code, 4 runs (86 to 141 atoms): 75 to 264 s each on 16 vCPUs (AMD EPYC).", "r²SCAN single point in our DFT code (86 atoms): 322 s on 16 vCPUs (AMD EPYC).", "r²SCAN single point in our DFT code, 3 runs (106 to 141 atoms): 78 to 165 s each on 16 vCPUs (AMD EPYC, Intel Xeon)."]}